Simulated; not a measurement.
{"formula": "Fe4Ni2GeSi", "space_group": "P-4m2", "property": "optical response and colour of a metal", "method": {"name": "r²SCAN", "program": "dft", "known_error": "In our tests on 21 metals, its reflectance near 633 nm missed the measured one by 4 percentage points in the median, but by 19 to 28 in copper, TiN and AuAl₂, and in an earlier test by 38 in VN."}, "notes": ["The spectrum is that of independent particles, without local fields or spin–orbit coupling. The free electrons' damping isn't calculated, but taken as 0.1 eV. The transitions between bands are smeared by 0.1 eV, and their lifetimes, which would smooth peaks and dips, are left out.", "A reflectance is a flat surface's at normal incidence, and the colour is that of its mirror reflection in daylight. They and ε are means over polarisations. The film is free-standing and has that mean ε, and the sunlight is AM1.5G. The sphere is far smaller than the wavelength, and a value for a range is a mean over photon energy. The dip is the lowest clear local minimum from 390 to 750 nm, and its place is only rough.", "These are the figures of the magnetic order that is given, and can change much with that order. The plasma energy and colour can be far off if the moments are false.", "The lowest plasmon is taken as the first energy at which ε₁ rises through zero with an ε₂ under 2, or under 5 if that zero is sharp. The strongest peak of energy loss can lie far higher. Over 8 eV ε₁ often grazes zero, so the plasmon can be many eV wide, and another zero could have counted. Its energy hasn't been tested against measurement.", "The remaining notes are on the crystal's structure and ground state.", "r²SCAN puts the magnetic metals Cr, Fe and Co too low in energy beside many of their compounds, so one that has been made can seem unstable, most of all where that element is among its competing phases.", "r²SCAN can give a metal moments that are too large, or that the real one lacks, and can choose the wrong order."], "values": {"unscreened_plasma_energy_of_free_electrons_eV": 5.97, "polarisation_of_plasmon_and_onset": "none, as they are those of the mean ε", "lowest_plasmon_eV": 18.19, "interband_onset_eV": null, "reflectance_percent": {"450 nm": 49, "550 nm": 51, "633 nm": 54, "650 nm": 54}, "permittivity_at_633_nm": {"ε1": -0.66, "ε2": 20}, "dip_in_reflectance": {"wavelength_nm": 720, "reflectance_percent": 50}, "interband_ε2": {"0.5 eV": 11, "0.75 eV": 8.9, "1 eV": 21, "1.25 eV": 21, "1.5 eV": 18, "2 eV": 19, "3 eV": 13, "5 eV": 8.5}, "plasmonic_quality_−ε1/ε2_at_633_nm": 0.03, "colour_CIELAB": {"L*": 77, "a*": 3, "b*": 3, "C*": 4}, "sunlight_absorbed_by_an_opaque_piece_percent": 42, "daylight_through_a_10_nm_film_percent": 27, "width_of_hyperbolic_range_eV": 0.0, "absorption_of_a_small_sphere_in_water_um2_per_um3": {"400 to 700 nm": 16, "700 to 1350 nm": 7.0}, "mean_interband_ε2_from_800_to_2500_nm": 16}, "structure": {"cell": {"a": 4.008, "c": 5.694}, "sites": [["Fe", "1a", 0, 0, 0], ["Fe", "1c", 0.5, 0.5, 0.5], ["Fe", "2g", 0, 0.5, 0.2548], ["Ni", "2g", 0, 0.5, 0.7432], ["Ge", "1b", 0.5, 0.5, 0], ["Si", "1d", 0, 0, 0.5]], "relaxed_in": "r²SCAN", "starting_structure": "a calculated one from the Open Quantum Materials Database"}, "ground_state": {"method": "r²SCAN", "program": "dft", "energy_above_hull_meV_per_atom": 29, "magnetic_order": "ferromagnetic"}, "notes_on_the_results": {"notes": ["The free electrons' plasma energy is 5.97 eV (6.0 across c and 5.9 along c). The mean ε₁ first rises through zero at 1.67 eV, but with an ε₂ of 17 that is too damped to count as a plasmon. The lowest zero that is sharp, or has little loss, is the plasmon at 18.19 eV.", "Up to 8 eV, the mean ε₂ of the transitions between bands has a local peak of 22 at 1.3 eV. It is already over 1 at 0.3 eV, the lowest energy that is looked at, so no onset is given. A clear window, in which it stays under 1 just above the plasmon, is looked for only where the plasmon lies under 5 eV.", "The absorption of a small sphere of it in water has no strong, clear peak between 0.5 and 5 eV, but rises to 50 μm² per μm³ by 5 eV. The sphere's plasmon needs ε₁ near −3.5 and a small ε₂.", "From 7.52 eV to 7.60 eV, ε₁ is negative for one polarisation and positive for another. But to count as hyperbolic it has to be larger in size than ε₂ in both, and no such range is 0.05 eV wide. Within that stretch it comes nearest at 7.56 eV, where ε is −0.34 + 7.2i across c and 0.13 + 7.4i along c."]}, "run_times": {"this_property": ["r²SCAN single point with independent-particle optics (8 atoms, 864 k-points, 128 bands, k·p interpolation between the k-points, spin-polarised): 2.7 min on 4 vCPUs (AMD EPYC)."]}}